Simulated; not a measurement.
{"formula": "Sr2MnCu3As4", "space_group": "P-4m2", "property": "plasma frequency and Fermi velocity", "method": {"name": "r²SCAN", "program": "The DFT code and BoltzTraP2 26.3.1", "known_error": "In our tests on 28 metals, its plasma frequencies missed the measured ones by 13% in the median and were mostly too high, most of all in the magnets Fe and FeSn, at 1.7 and 2.6 times the measured."}, "notes": ["BoltzTraP2 interpolated the bands from 6664 irreducible k-points. The sums over the Fermi surface are at 300 K, without spin–orbit coupling. The plasma frequency is Drude's, unscreened. All electrons are taken to have one mean free path λ, which isn't calculated. Correlations that make electrons heavier are left out.", "These are the figures of the magnetic order that is given, and can change much with that order.", "The remaining notes are on the crystal's structure and ground state.", "r²SCAN can give a metal moments that are too large, or that the real one lacks, and can choose the wrong order."], "values": {"plasma_frequency_eV": 4.28, "rms_fermi_velocity_1e5_m_per_s": 9.73, "resistivity_times_mean_free_path_1e-16_ohm_m2": 29.0, "lowest_plasma_frequency_eV": 0.35, "highest_plasma_frequency_eV": 5.23, "resistivity_times_mean_free_path_along_best_axis_1e-16_ohm_m2": 19.4, "resistivity_times_mean_free_path_along_worst_axis_1e-16_ohm_m2": null}, "structure": {"cell": {"a": 4.327, "c": 10.232}, "sites": [["Sr", "2g", 0, 0.5, 0.2583], ["Mn", "1a", 0, 0, 0], ["Cu", "1b", 0.5, 0.5, 0], ["Cu", "2g", 0, 0.5, 0.6214], ["As", "1c", 0.5, 0.5, 0.5], ["As", "1d", 0, 0, 0.5], ["As", "2g", 0, 0.5, 0.8631]], "relaxed_in": "r²SCAN", "starting_structure": "a calculated one from the Alexandria database"}, "ground_state": {"method": "r²SCAN", "program": "dft", "energy_above_hull_meV_per_atom": 9, "magnetic_order": "antiferromagnetic"}, "notes_on_the_results": {"notes": ["The plasma frequency is 5.23 eV in the ab plane and 0.35 along c, with a root mean square of 4.28. On their own k-mesh, these sums have 0.14 states per eV and atom at the Fermi level.", "The resistivity times λ is 19.4 × 10⁻¹⁶ Ω m² in the ab plane and 1900 along c, with a harmonic mean of 29.0. A product of over 999 isn't given as a value, since it is only rough, and the k-mesh's noise can make it far too low."]}, "run_times": {"this_property": ["r²SCAN single point with band energies, 37 runs (20 atoms, 243 k-points, spin-polarised): from 61 s (bands at 30 k-points) to 9.4 min (bands at 370 k-points) on 16 vCPUs, summing to 2.9 h.", "BoltzTraP2, band interpolation and Boltzmann transport, 6 runs (20 atoms): from 8 s (12 bands, 30 irreducible k-points) to 54 s (14 bands, 2,310 irreducible k-points) on 4 vCPUs (AMD EPYC), summing to 1.9 min.", "BoltzTraP2, band interpolation and Boltzmann transport (20 atoms, 14 bands, 6,664 irreducible k-points): 3.9 min on 32 vCPUs (AMD EPYC).", "Together these used 49 vCPU-hours."]}}